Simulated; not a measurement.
{"formula": "GaTaO4", "space_group": "Pnc2", "property": "dielectric response", "method": {"name": "r²SCAN perturbation theory, at 0 K", "program": "dft", "known_error": "In our tests against measurements, in r²SCAN, electronic permittivities under 5, in transition metals' compounds, were typically 10% off (4 crystals), and static ones from 20 to 40 were 16% off (20, mostly measured at room temperature)."}, "notes": ["The indices and the reflectance, at normal incidence, hold well below the gap and above the vibrations, and the polarisability is by Clausius and Mossotti's relation. A single permittivity is a mean over directions, and the single index and the reflectance follow from the mean electronic permittivity. The principal indices are listed lowest first, and the birefringence is their spread.", "Tensors have x along a and y in the plane of a and b, and a Born tensor is that of the atom at its site's listed position, with a row for each direction of the field. An element's sites are numbered in the structure's order.", "The listed frequencies are harmonic, at Γ and transverse, with each degenerate set given once. Stability away from Γ wasn't calculated.", "The static permittivity is for a cell that keeps its shape, so it leaves out any part from a piezoelectric strain.", "The values leave out spin–orbit coupling.", "The remaining notes are on the crystal's structure and ground state.", "In a wide-gap oxide of Ti, V, Nb, Ta, Mo or W, the gap in r²SCAN is typically 0 to 15% below the measured edge of absorption, by our tests."], "caution": "Some of these results are doubtful; see the notes after them.", "structure": {"cell": {"a": 4.935, "b": 4.637, "c": 5.575}, "sites": [["Ga", "2a", 0, 0, 0], ["Ta", "2b", 0.5, 0, 0.3548], ["O", "4c", 0.1776, 0.2294, 0.2796], ["O", "4c", 0.3289, 0.7246, 0.5561]], "relaxed_in": "r²SCAN", "starting_structure": "a calculated one from the Materials Project"}, "values": {"static_permittivity": 22.8, "electronic_permittivity": 4.7, "ionic_permittivity": 18.1, "refractive_index": 2.17, "principal_refractive_indices": [2.116, 2.178, 2.212], "birefringence": 0.097, "reflectance_below_the_gap": 0.136, "electronic_polarisability_Å3_per_formula_unit": 8.42, "static_permittivity_tensor": [[23.9, 0, 0], [0, 25.3, 0], [0, 0, 19.4]], "electronic_permittivity_tensor": [[4.74, 0, 0], [0, 4.89, 0], [0, 0, 4.48]], "born_charges_e": [{"site": "Ga", "mean": 3.73, "tensor": [[4.34, 0.66, 0], [-0.06, 3.56, 0], [0, 0, 3.31]]}, {"site": "Ta", "mean": 6.35, "tensor": [[5.71, -0.52, 0], [0.32, 7.13, 0], [0, 0, 6.21]]}, {"site": "O1", "mean": -2.42, "tensor": [[-2.93, 0.87, -0.37], [1.06, -2.32, -0.14], [-0.19, -0.29, -2.02]]}, {"site": "O2", "mean": -2.62, "tensor": [[-2.09, -0.6, 0.08], [-0.73, -3.02, 1.55], [0.3, 1.44, -2.74]]}], "infrared_active_frequencies_cm-1": [116, 132, 146, 178, 193, 217, 231, 247, 263, 268, 325, 336, 342, 360, 417, 429, 467, 471, 491, 514, 548, 632, 681, 726, 744], "permittivity_that_each_adds": [2.04, 0.14, 0.2, 0.04, 0.12, 4.5, 0.91, 0.13, 1.65, 3.6, 0.39, 0.3, 0.05, 0.02, 0.21, 0.54, 0.38, 0.31, 0.89, 0.45, 0.77, 0.28, 0.15, 0.03, 0.04], "other_optical_frequencies_cm-1": [190, 238, 342, 426, 462, 584, 653, 869], "highest_polar_longitudinal_frequency_cm-1": 827}, "ground_state": {"method": "r²SCAN", "program": "dft", "energy_above_hull_meV_per_atom": 27, "magnetic_order": "none"}, "notes_on_the_results": {"notes": ["The k-mesh may be coarse for the vibrations. It wasn't refined further, since a small error in their forces would change the static permittivity by under 4%.", "Of the 18.1 that the ions add to the mean permittivity, 4.50 comes from the vibration at 217 cm⁻¹ (kinetic energy 79% O and 17% Ga), 3.60 from that at 268 cm⁻¹ (78% O and 19% Ga) and 2.04 from that at 116 cm⁻¹ (50% Ta and 42% Ga). The polar vibrations' mean frequency, weighted by what each adds and taken over inverse squares, is 217 cm⁻¹.", "The lowest optical vibration's kinetic energy is 50% Ta and 42% Ga, and the highest one's 99% O.", "The remaining notes are on the crystal's structure and ground state.", "The crystal lies 27 meV per atom above another structure of this formula, one built by analogy with a form of InTaO₄, in space group P2/c."]}, "run_times": {"this_property": ["r²SCAN DFPT Γ-point phonons, permittivity and Born charges with their ground state (12 atoms, 72 k-points, further k-points of its own for the field's response): 70 s on 4 vCPUs (Intel Xeon 6975P-C)."]}}